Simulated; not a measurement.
{"formula": "Rb2AuPuO6", "space_group": "I4/mmm", "property": "magnetic ground state among collinear orders", "method": {"name": "r²SCAN", "program": "dft", "known_error": "On compounds of Ce, Yb and the actinides in our tests, it told rightly whether a magnet has a net moment or is an antiferromagnet in 29 of 41, and gave moments to 30 of 43 that have no magnetic order."}, "notes": ["The moments are spins alone, and a site's is that within a sphere whose radius is about 0.4 of its atom's shortest bond.", "A label such as O1 counts that element's sites, in the structure's order.", "The values with spin–orbit coupling rest on a further run, with no atom moved and the spins started along c. All the others leave it out. A small change in an actinide's spin doesn't show that the coupling matters little.", "A partly filled 5f shell has several states in r²SCAN, and a calculation can end in one that is up to 0.1 eV per atom above the lowest, with another gap and another ranking of the magnetic orders.", "The moments on plutonium are the spins alone, without the orbital moment, which opposes the spin and is usually as large or larger. The real moments on plutonium, and their order, may be quite different, or they may vanish.", "r²SCAN puts the filled 5f levels of plutonium too high and the empty ones too low, so the real gap may be much wider than r²SCAN's, as it was by 1.5 to 2 eV in our tests of three dioxides.", "With spin–orbit coupling a gap in r²SCAN is usually too narrow, so it needn't be nearer the real one than the gap without."], "caution": "Some of these results are doubtful; see the notes after them.", "values": {"magnetic_order": "antiferromagnetic", "kind_of_order_is_decided_in_this_method": true, "net_moment_μB_per_formula_unit": 0.0, "site_moments_μB": {"Pu": [0.99, -0.99], "O1": [0.05, -0.05]}, "with_spin_orbit": {"sizes_of_spin_moments_μB": {"Pu": 0.92}}, "without_it_on_the_same_k_points": {"sizes_of_spin_moments_μB": {"Pu": 0.99}}, "list_of_orders": [{"order": "the ground state's order (spins opposed in half of the Pu–Pu pairs at 5.75 Å and half at 6.40 Å)", "energy_meV_per_magnetic_atom": -2.4}, {"order": "spins opposed in all of the Pu–Pu pairs at 5.75 Å and half at 6.40 Å", "energy_meV_per_magnetic_atom": -0.4}, {"order": "spins opposed in none of the Pu–Pu pairs at 5.75 Å and all at 6.40 Å", "energy_meV_per_magnetic_atom": -0.3}, {"order": "parallel spins", "energy_meV_per_magnetic_atom": 0}]}, "structure": {"cell": {"a": 5.752, "c": 9.873}, "sites": [["Rb", "4d", 0, 0.5, 0.25], ["Au", "2a", 0, 0, 0], ["Pu", "2b", 0, 0, 0.5], ["O", "4e", 0, 0, 0.3149], ["O", "8h", 0.2428, 0.2428, 0]], "relaxed_in": "r²SCAN", "starting_structure": "a calculated one from the Alexandria database"}, "ground_state": {"method": "r²SCAN", "program": "dft", "energy_above_hull_meV_per_atom": 22}, "notes_on_the_results": {"notes": ["By their coarse meshes of k-points, the list's energies can be several meV off.", "Spins are opposed in half of the Pu–Pu pairs at 5.75 Å and in half at 6.40 Å. The spins form alternating (101) layers, 5.0 Å apart.", "This is the lowest state found from five collinear starts. The list's distances and energies, per Pu, are from rougher runs with fewer k-points, on the structure relaxed from parallel spins. With the full k-points, and relaxed only where that promised a gain, this state lies 2.3 meV per Pu below parallel spins. Relaxing this order promised next to no gain, so its structure is the one to which the parallel start relaxed. The list leaves out the state without moments, which lies at +694."]}}